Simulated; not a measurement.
{"material": "amorphous Al₀.₆Ta₀.₄O₁.₉ on Ge", "family": "amorphous insulators on silicon, germanium and other cubic channels", "design": {"channel": "Ge", "host": "Al", "guest": "Ta", "share": 0.4, "nitrogen": 0}, "what": "one periodic stack of amorphous Al₀.₆Ta₀.₄O₁.₉ and Ge(001), with two interfaces", "formula": "Al29Ta19Ge88O107", "method": "A stack is periodic, with two abrupt interfaces on Ge(001), and has no native oxide, interlayer, hydrogen or fixed charge. The insulator has just enough extra anions to take the electrons of the faces' cut bonds. The insulator was melted and quenched between the faces by the learned potential PET-MAD, with every mass set to 25 u, under restraints that keep the channel whole, its back bonds free of anions, the anions apart and the film unpolarised. Then r²SCAN relaxed it for up to about eight steps at one k-point, with the channel's inner planes held, and lined up the two sides by the potentials at their atoms. The insulator's edges are medians over 6 cells of the glass alone, which PET-MAD quenched and r²SCAN relaxed. They are from PBE0 with 1/ε∞ of exact exchange, in one snapshot of PET-MAD's zero-point and 300 K vibrations. The channel's edges are HSE06's at r²SCAN's lattice, with the valence edge raised as spin–orbit coupling raises r²SCAN's. The code is our DFT code, but for the channel's lattice and spin–orbit shift and the glass's ε∞, which are VASP's.", "check_against_measurements": {"summary": "This method failed its check, against internal photoemission from one group on 12 channels and photoemission from seven groups on silicon. Between channels, a change in the insulator's conduction edge over the channel's valence edge was 0.68 eV off (root mean square), where 0.5 was allowed and predicting no change gives 0.70. A change of insulator was 0.69 eV off for electrons, against 0.64, and 0.87 for holes, against 0.92. Without silica, both were about twice as far off as predicting no change. Against internal photoemission, the conduction edges of insulators other than silica lay 0.5 eV too low on silicon, on average, and 0.5 eV too high on germanium. Barriers for holes were 0.7 eV too high on average, and Al₂O₃'s and HfO₂'s on silicon 0.9 to 2.3 eV too high. Nine of the alloy channels weren't compared, SiGe among them. The channel's gap, which the barrier for electrons subtracts, is unchecked, as are the density, the permittivity and the bonds.", "properties": {}}, "caveats": ["The potential feels no long-range field, and it sets where the ions near the interface end up, and so the interface's dipole. Melting eight pairs again in r²SCAN moved their mean barriers by up to 0.7 eV, and the standard errors leave that out.", "A stack has a gap if r²SCAN gives it over 0.3 eV at its one k-point. The others are averaged in, and the mean is unsound if they are the majority.", "By our own rule, a cell is partly crystallised if its cations' strongest Bragg peak is over half a perfect crystal's. Glassy ones have 0.15 to 0.4 of it, and some lie between.", "The hybrid's gaps of these glasses can miss those of real films by about 2 eV either way. Silica's is 9.9 eV against a measured 8.9 (Afanas'ev and Stesmans, 2000)."], "against_photoemission": "This very pair wasn't compared. In the check's Al₂O₃ on Ge, the insulator's conduction edge over the channel's valence edge is 0.58 eV above one group's measured value, and the barrier for holes is 0.48 eV above what follows from that group's gap of the insulator. This design may miss by another amount.", "this_stack": {"electron_barrier_ev": 2.327, "hole_barrier_ev": 3.542, "r2scan_gap_at_one_k_point_ev": 0.906}, "mean_of_all_stacks": {"electron_barrier_ev": 2.31, "hole_barrier_ev": 3.56, "percent_with_a_gap": 100.0}, "partly_crystallised": false, "strongest_bragg_peak_of_the_cations": 0.159, "mean_atom_of_the_channel_faces": {"bonds_to_insulator_anions": 2.062, "bonds_to_insulator_cations": 0.125, "bonds_along_the_face": 0.0, "share_with_under_four_bonds": 0.0}, "largest_force_left_ev_angstrom": 0.516, "quench_ps": 14.1, "structure_from_learned_potential": {"lattice_angstrom": [[11.361, 0.0, 0.0], [0.0, 11.361, 0.0], [0.0, 0.0, 33.363]], "sites_fractional": [["Ge", 0.0245, 0.0199, 0.4231], ["Ge", 0.2306, 0.2316, 0.4291], ["Ge", 0.0082, 0.4988, 0.4268], ["Ge", 0.3019, 0.7857, 0.4234], ["Ge", 0.4994, 0.9975, 0.4156], ["Ge", 0.7041, 0.2056, 0.4299], ["Ge", 0.5245, 0.5292, 0.4229], ["Ge", 0.7271, 0.7394, 0.4205], ["Ge", 0.1355, 0.3778, 0.3843], ["Ge", 0.3696, 0.1325, 0.3823], ["Ge", 0.139, 0.8776, 0.384], ["Ge", 0.387, 0.6345, 0.3798], ["Ge", 0.6249, 0.3702, 0.3865], ["Ge", 0.8704, 0.1286, 0.3863], ["Ge", 0.6272, 0.8756, 0.3762], ["Ge", 0.8829, 0.6299, 0.3851], ["Ge", 0.9997, 0.2547, 0.3429], ["Ge", 0.2516, 0.0039, 0.3398], ["Ge", 0.0064, 0.7544, 0.3422], ["Ge", 0.2553, 0.5046, 0.3414], ["Ge", 0.4999, 0.2542, 0.3414], ["Ge", 0.7569, 0.0048, 0.3399], ["Ge", 0.5033, 0.7525, 0.3364], ["Ge", 0.7541, 0.4978, 0.3433], ["Ge", 0.125, 0.125, 0.298], ["Ge", 0.375, 0.375, 0.298], ["Ge", 0.125, 0.625, 0.298], ["Ge", 0.375, 0.875, 0.298], ["Ge", 0.625, 0.125, 0.298], ["Ge", 0.875, 0.375, 0.298], ["Ge", 0.625, 0.625, 0.298], ["Ge", 0.875, 0.875, 0.298], ["Ge", 0.0, 0.0, 0.2554], ["Ge", 0.25, 0.25, 0.2554], ["Ge", 0.0, 0.5, 0.2554], ["Ge", 0.25, 0.75, 0.2554], ["Ge", 0.5, 0.0, 0.2554], ["Ge", 0.75, 0.25, 0.2554], ["Ge", 0.5, 0.5, 0.2554], ["Ge", 0.75, 0.75, 0.2554], ["Ge", 0.125, 0.375, 0.2128], ["Ge", 0.375, 0.125, 0.2128], ["Ge", 0.125, 0.875, 0.2128], ["Ge", 0.375, 0.625, 0.2128], ["Ge", 0.625, 0.375, 0.2128], ["Ge", 0.875, 0.125, 0.2128], ["Ge", 0.625, 0.875, 0.2128], ["Ge", 0.875, 0.625, 0.2128], ["Ge", 0.0, 0.25, 0.1703], ["Ge", 0.25, 0.0, 0.1703], ["Ge", 0.0, 0.75, 0.1703], ["Ge", 0.25, 0.5, 0.1703], ["Ge", 0.5, 0.25, 0.1703], ["Ge", 0.75, 0.0, 0.1703], ["Ge", 0.5, 0.75, 0.1703], ["Ge", 0.75, 0.5, 0.1703], ["Ge", 0.125, 0.125, 0.1277], ["Ge", 0.375, 0.375, 0.1277], ["Ge", 0.125, 0.625, 0.1277], ["Ge", 0.375, 0.875, 0.1277], ["Ge", 0.625, 0.125, 0.1277], ["Ge", 0.875, 0.375, 0.1277], ["Ge", 0.625, 0.625, 0.1277], ["Ge", 0.875, 0.875, 0.1277], ["Ge", 0.9978, 0.0045, 0.0851], ["Ge", 0.2508, 0.2462, 0.0834], ["Ge", 0.004, 0.4995, 0.085], ["Ge", 0.2492, 0.7478, 0.0854], ["Ge", 0.5015, 0.0016, 0.0824], ["Ge", 0.7474, 0.2502, 0.0843], ["Ge", 0.5045, 0.5014, 0.0858], ["Ge", 0.7495, 0.7508, 0.0837], ["Ge", 0.1268, 0.3749, 0.0422], ["Ge", 0.3745, 0.124, 0.0381], ["Ge", 0.127, 0.8796, 0.0455], ["Ge", 0.3772, 0.6219, 0.0447], ["Ge", 0.6321, 0.3836, 0.0423], ["Ge", 0.8693, 0.126, 0.0413], ["Ge", 0.6229, 0.8727, 0.0392], ["Ge", 0.8875, 0.6313, 0.0441], ["Ge", 0.0117, 0.2368, 0.0004], ["Ge", 0.2615, 0.9731, 0.9986], ["Ge", 0.9878, 0.779, 0.002], ["Ge", 0.2685, 0.4864, 0.0023], ["Ge", 0.4787, 0.286, 0.0017], ["Ge", 0.7665, 0.983, 0.997], ["Ge", 0.4755, 0.7606, 0.9998], ["Ge", 0.7831, 0.4955, 0.0016], ["Ta", 0.266, 0.3258, 0.894], ["Al", 0.6004, 0.7523, 0.8333], ["O", 0.3376, 0.3079, 0.5582], ["O", 0.7993, 0.1333, 0.7286], ["O", 0.0505, 0.7579, 0.9558], ["O", 0.9994, 0.9789, 0.9197], ["O", 0.106, 0.4758, 0.6994], ["Ta", 0.5377, 0.0557, 0.8401], ["Al", 0.2402, 0.3504, 0.5201], ["O", 0.5817, 0.3945, 0.5224], ["Ta", 0.7901, 0.6092, 0.6182], ["Al", 0.6512, 0.0728, 0.7406], ["O", 0.5315, 0.3381, 0.6233], ["O", 0.6116, 0.1713, 0.8723], ["Al", 0.4541, 0.4948, 0.5182], ["O", 0.0979, 0.8532, 0.799], ["O", 0.9731, 0.9561, 0.4687], ["Al", 0.9813, 0.4206, 0.5003], ["O", 0.2389, 0.3237, 0.8403], ["O", 0.0174, 0.6807, 0.7226], ["O", 0.8782, 0.7818, 0.654], ["O", 0.7822, 0.601, 0.6743], ["Al", 0.5513, 0.899, 0.6952], ["O", 0.0498, 0.6423, 0.8325], ["Ta", 0.2833, 0.7811, 0.6444], ["O", 0.7776, 0.5772, 0.8958], ["Al", 0.9853, 0.3179, 0.5732], ["Al", 0.6722, 0.3558, 0.6452], ["O", 0.5837, 0.8996, 0.8465], ["Ta", 0.8683, 0.7296, 0.7101], ["O", 0.0793, 0.0455, 0.735], ["O", 0.3037, 0.5018, 0.894], ["O", 0.6068, 0.7583, 0.6994], ["Al", 0.1596, 0.613, 0.7195], ["Al", 0.4473, 0.5345, 0.8741], ["O", 0.2515, 0.7059, 0.4631], ["O", 0.8707, 0.4014, 0.5377], ["O", 0.7505, 0.2311, 0.6519], ["O", 0.4042, 0.7375, 0.6111], ["O", 0.4805, 0.5583, 0.734], ["O", 0.5748, 0.2469, 0.9608], ["Al", 0.5236, 0.6468, 0.6008], ["O", 0.2745, 0.3525, 0.6452], ["O", 0.9859, 0.2255, 0.9446], ["O", 0.7428, 0.2445, 0.4799], ["O", 0.8906, 0.4234, 0.9716], ["Al", 0.8012, 0.0965, 0.5748], ["O", 0.2492, 0.2169, 0.7568], ["Ta", 0.7184, 0.3169, 0.5292], ["O", 0.962, 0.3233, 0.8635], ["O", 0.1496, 0.1077, 0.8224], ["O", 0.2014, 0.9656, 0.9487], ["O", 0.0837, 0.2629, 0.6938], ["O", 0.5248, 0.7122, 0.7903], ["O", 0.6847, 0.1985, 0.5638], ["Ta", 0.8403, 0.933, 0.9061], ["Al", 0.0263, 0.3689, 0.7294], ["O", 0.9151, 0.7911, 0.8786], ["O", 0.8684, 0.869, 0.9841], ["O", 0.2767, 0.9805, 0.7743], ["Ta", 0.6044, 0.3022, 0.9092], ["Ta", 0.7222, 0.3207, 0.7429], ["O", 0.6719, 0.0541, 0.7946], ["O", 0.0669, 0.5408, 0.4783], ["O", 0.3856, 0.1254, 0.619], ["Al", 0.2349, 0.0511, 0.8641], ["O", 0.5918, 0.2167, 0.7375], ["O", 0.1474, 0.7048, 0.5373], ["O", 0.8164, 0.0257, 0.8622], ["O", 0.9231, 0.7682, 0.5299], ["O", 0.3058, 0.1023, 0.6972], ["O", 0.1758, 0.9095, 0.8723], ["O", 0.5085, 0.7031, 0.9524], ["O", 0.9228, 0.1838, 0.5692], ["O", 0.7684, 0.331, 0.9106], ["O", 0.6386, 0.6259, 0.4395], ["Ta", 0.3775, 0.0831, 0.7545], ["Al", 0.8141, 0.096, 0.8125], ["Al", 0.1256, 0.8481, 0.9214], ["O", 0.5615, 0.4647, 0.9032], ["Ta", 0.8592, 0.8873, 0.5015], ["O", 0.4878, 0.5772, 0.5581], ["O", 0.1737, 0.7098, 0.8968], ["O", 0.996, 0.5408, 0.9012], ["O", 0.3879, 0.0397, 0.8628], ["Al", 0.7771, 0.0907, 0.6671], ["O", 0.4325, 0.4971, 0.8231], ["O", 0.9348, 0.0357, 0.7875], ["O", 0.9347, 0.618, 0.5904], ["O", 0.6967, 0.5863, 0.9712], ["O", 0.743, 0.4549, 0.6102], ["O", 0.6018, 0.0902, 0.4427], ["O", 0.753, 0.8203, 0.4654], ["Al", 0.9105, 0.9254, 0.6353], ["Ta", 0.3979, 0.604, 0.7832], ["O", 0.3779, 0.8738, 0.9867], ["O", 0.5491, 0.5767, 0.6492], ["O", 0.7578, 0.6378, 0.7438], ["O", 0.4232, 0.9019, 0.6671], ["O", 0.4233, 0.2876, 0.8985], ["O", 0.8721, 0.5039, 0.8166], ["O", 0.2876, 0.4983, 0.5166], ["Al", 0.1262, 0.3754, 0.6573], ["O", 0.2739, 0.2805, 0.4754], ["Al", 0.9193, 0.3542, 0.8138], ["O", 0.9226, 0.3922, 0.4526], ["O", 0.6606, 0.4149, 0.6961], ["O", 0.6716, 0.4394, 0.7771], ["Al", 0.16, 0.562, 0.9173], ["O", 0.7897, 0.0113, 0.6178], ["O", 0.3678, 0.3787, 0.979], ["O", 0.1183, 0.1234, 0.9914], ["O", 0.7452, 0.6851, 0.8264], ["O", 0.7164, 0.8044, 0.916], ["O", 0.9215, 0.0235, 0.6763], ["O", 0.6736, 0.7002, 0.5963], ["O", 0.041, 0.3787, 0.6156], ["O", 0.1527, 0.7088, 0.6185], ["O", 0.0012, 0.8919, 0.5941], ["O", 0.5079, 0.9836, 0.7395], ["Al", 0.7509, 0.5675, 0.7903], ["O", 0.1951, 0.1597, 0.9022], ["Ta", 0.8985, 0.6347, 0.8611], ["Ta", 0.0419, 0.7404, 0.5774], ["O", 0.1299, 0.3907, 0.9227], ["O", 0.2205, 0.9341, 0.6387], ["Ta", 0.6475, 0.6574, 0.9221], ["O", 0.7912, 0.9965, 0.5337], ["O", 0.0867, 0.3489, 0.5309], ["O", 0.8766, 0.38, 0.7312], ["O", 0.2462, 0.577, 0.7607], ["Ta", 0.6082, 0.5919, 0.7004], ["Al", 0.1981, 0.615, 0.4993], ["O", 0.6622, 0.0048, 0.6898], ["Al", 0.3372, 0.0228, 0.6533], ["Ta", 0.3844, 0.2856, 0.6111], ["O", 0.4528, 0.4954, 0.4659], ["O", 0.2588, 0.6981, 0.6916], ["Ta", 0.1651, 0.7605, 0.8383], ["O", 0.0503, 0.3322, 0.7818], ["O", 0.4059, 0.8939, 0.4419], ["O", 0.7564, 0.0266, 0.9456], ["Ta", 0.9413, 0.374, 0.9164], ["O", 0.3102, 0.7135, 0.8203], ["O", 0.1201, 0.1277, 0.4424], ["O", 0.8603, 0.8751, 0.733], ["Al", 0.1722, 0.2507, 0.8011], ["Al", 0.0929, 0.0008, 0.7868], ["O", 0.8106, 0.2518, 0.8001], ["Al", 0.0966, 0.0939, 0.9393], ["O", 0.203, 0.5761, 0.9674], ["Al", 0.1687, 0.1536, 0.7151], ["Al", 0.9195, 0.0246, 0.7313], ["O", 0.5387, 0.6657, 0.8739], ["O", 0.4551, 0.1435, 0.7992]]}, "structure_after_r2scan": {"lattice_angstrom": [[11.361, 0.0, 0.0], [0.0, 11.361, 0.0], [0.0, 0.0, 33.363]], "sites_fractional": [["Ge", 0.0193, 0.0166, 0.4222], ["Ge", 0.2211, 0.2301, 0.4241], ["Ge", 0.9977, 0.4956, 0.4231], ["Ge", 0.2962, 0.7867, 0.4246], ["Ge", 0.4957, 0.9966, 0.4164], ["Ge", 0.7003, 0.2044, 0.4327], ["Ge", 0.5175, 0.5234, 0.4282], ["Ge", 0.719, 0.7351, 0.4194], ["Ge", 0.1281, 0.3776, 0.3815], ["Ge", 0.3681, 0.1305, 0.3817], ["Ge", 0.1359, 0.8762, 0.384], ["Ge", 0.3839, 0.6304, 0.3835], ["Ge", 0.6189, 0.3683, 0.3896], ["Ge", 0.8634, 0.1248, 0.3877], ["Ge", 0.6206, 0.8734, 0.3763], ["Ge", 0.8768, 0.6315, 0.3841], ["Ge", 0.9937, 0.2498, 0.3421], ["Ge", 0.2498, 0.0016, 0.3392], ["Ge", 0.0046, 0.753, 0.3413], ["Ge", 0.2546, 0.5046, 0.3409], ["Ge", 0.4997, 0.2535, 0.3413], ["Ge", 0.7532, 0.0018, 0.3398], ["Ge", 0.4976, 0.747, 0.337], ["Ge", 0.7494, 0.4947, 0.3435], ["Ge", 0.125, 0.125, 0.298], ["Ge", 0.375, 0.375, 0.298], ["Ge", 0.125, 0.625, 0.298], ["Ge", 0.375, 0.875, 0.298], ["Ge", 0.625, 0.125, 0.298], ["Ge", 0.875, 0.375, 0.298], ["Ge", 0.625, 0.625, 0.298], ["Ge", 0.875, 0.875, 0.298], ["Ge", 0.0, 0.0, 0.2554], ["Ge", 0.25, 0.25, 0.2554], ["Ge", 0.0, 0.5, 0.2554], ["Ge", 0.25, 0.75, 0.2554], ["Ge", 0.5, 0.0, 0.2554], ["Ge", 0.75, 0.25, 0.2554], ["Ge", 0.5, 0.5, 0.2554], ["Ge", 0.75, 0.75, 0.2554], ["Ge", 0.125, 0.375, 0.2128], ["Ge", 0.375, 0.125, 0.2128], ["Ge", 0.125, 0.875, 0.2128], ["Ge", 0.375, 0.625, 0.2128], ["Ge", 0.625, 0.375, 0.2128], ["Ge", 0.875, 0.125, 0.2128], ["Ge", 0.625, 0.875, 0.2128], ["Ge", 0.875, 0.625, 0.2128], ["Ge", 0.0, 0.25, 0.1703], ["Ge", 0.25, 0.0, 0.1703], ["Ge", 0.0, 0.75, 0.1703], ["Ge", 0.25, 0.5, 0.1703], ["Ge", 0.5, 0.25, 0.1703], ["Ge", 0.75, 0.0, 0.1703], ["Ge", 0.5, 0.75, 0.1703], ["Ge", 0.75, 0.5, 0.1703], ["Ge", 0.125, 0.125, 0.1277], ["Ge", 0.375, 0.375, 0.1277], ["Ge", 0.125, 0.625, 0.1277], ["Ge", 0.375, 0.875, 0.1277], ["Ge", 0.625, 0.125, 0.1277], ["Ge", 0.875, 0.375, 0.1277], ["Ge", 0.625, 0.625, 0.1277], ["Ge", 0.875, 0.875, 0.1277], ["Ge", 0.997, 0.0047, 0.0853], ["Ge", 0.249, 0.2467, 0.0836], ["Ge", 0.0029, 0.499, 0.0853], ["Ge", 0.2488, 0.7481, 0.086], ["Ge", 0.5, 0.0014, 0.0826], ["Ge", 0.7475, 0.2498, 0.0846], ["Ge", 0.5041, 0.502, 0.0858], ["Ge", 0.7493, 0.7506, 0.0838], ["Ge", 0.1242, 0.3748, 0.0415], ["Ge", 0.3703, 0.1223, 0.0381], ["Ge", 0.123, 0.8764, 0.0458], ["Ge", 0.3747, 0.6221, 0.0446], ["Ge", 0.6307, 0.3818, 0.0423], ["Ge", 0.8675, 0.1244, 0.0407], ["Ge", 0.6204, 0.8712, 0.0391], ["Ge", 0.8837, 0.6271, 0.0437], ["Ge", 0.0128, 0.2315, 0.0009], ["Ge", 0.255, 0.9728, 0.9994], ["Ge", 0.9847, 0.7742, 0.0026], ["Ge", 0.2668, 0.4857, 0.0025], ["Ge", 0.4773, 0.2833, 0.0033], ["Ge", 0.7654, 0.9792, 0.9976], ["Ge", 0.4713, 0.7616, 0.0001], ["Ge", 0.7768, 0.4939, 0.0011], ["Ta", 0.2591, 0.3187, 0.8925], ["Al", 0.5946, 0.7438, 0.8315], ["O", 0.3456, 0.3151, 0.5448], ["O", 0.7931, 0.1216, 0.73], ["O", 0.0452, 0.7526, 0.956], ["O", 0.993, 0.9739, 0.9199], ["O", 0.1016, 0.4758, 0.6966], ["Ta", 0.531, 0.0456, 0.839], ["Al", 0.2205, 0.3507, 0.5142], ["O", 0.5836, 0.397, 0.5264], ["Ta", 0.7572, 0.5851, 0.6111], ["Al", 0.6425, 0.0646, 0.7402], ["O", 0.5175, 0.3178, 0.6284], ["O", 0.601, 0.1607, 0.8723], ["Al", 0.4294, 0.4573, 0.5238], ["O", 0.0949, 0.8476, 0.7987], ["O", 0.9704, 0.9556, 0.4691], ["Al", 0.9655, 0.4216, 0.4964], ["O", 0.2386, 0.3149, 0.8383], ["O", 0.0141, 0.679, 0.7201], ["O", 0.8945, 0.8007, 0.6549], ["O", 0.7703, 0.6186, 0.6656], ["Al", 0.5403, 0.9027, 0.6895], ["O", 0.043, 0.6352, 0.832], ["Ta", 0.2708, 0.7848, 0.6407], ["O", 0.7683, 0.5766, 0.8947], ["Al", 0.9643, 0.3304, 0.5694], ["Al", 0.6563, 0.3472, 0.6466], ["O", 0.579, 0.8901, 0.8465], ["Ta", 0.8685, 0.732, 0.7055], ["O", 0.0747, 0.0442, 0.735], ["O", 0.2983, 0.4937, 0.8921], ["O", 0.5892, 0.76, 0.6958], ["Al", 0.1562, 0.6138, 0.7159], ["Al", 0.4421, 0.5271, 0.872], ["O", 0.2366, 0.7206, 0.4661], ["O", 0.8616, 0.4181, 0.5356], ["O", 0.7417, 0.2384, 0.6665], ["O", 0.3873, 0.7251, 0.6079], ["O", 0.4748, 0.5578, 0.732], ["O", 0.571, 0.2438, 0.9614], ["Al", 0.4951, 0.6192, 0.6004], ["O", 0.2617, 0.3724, 0.6352], ["O", 0.9811, 0.2207, 0.9453], ["O", 0.7387, 0.244, 0.4831], ["O", 0.8819, 0.4218, 0.9702], ["Al", 0.7736, 0.0951, 0.5729], ["O", 0.2443, 0.2101, 0.7551], ["Ta", 0.7142, 0.3102, 0.534], ["O", 0.9545, 0.3178, 0.8629], ["O", 0.1454, 0.1013, 0.8209], ["O", 0.1959, 0.9592, 0.9489], ["O", 0.086, 0.2632, 0.6914], ["O", 0.5138, 0.7126, 0.7889], ["O", 0.6503, 0.1866, 0.5637], ["Ta", 0.8353, 0.9291, 0.9051], ["Al", 0.0271, 0.3671, 0.7277], ["O", 0.9046, 0.7842, 0.8768], ["O", 0.8634, 0.862, 0.986], ["O", 0.2732, 0.9708, 0.7716], ["Ta", 0.5968, 0.2929, 0.909], ["Ta", 0.72, 0.3119, 0.7355], ["O", 0.6645, 0.0444, 0.7939], ["O", 0.0523, 0.5418, 0.4749], ["O", 0.3464, 0.1484, 0.6124], ["Al", 0.2277, 0.0437, 0.8631], ["O", 0.5869, 0.2097, 0.736], ["O", 0.1243, 0.6962, 0.5387], ["O", 0.8096, 0.022, 0.8615], ["O", 0.9068, 0.7669, 0.5292], ["O", 0.299, 0.0981, 0.6942], ["O", 0.1676, 0.9031, 0.8725], ["O", 0.5012, 0.7052, 0.9521], ["O", 0.8697, 0.2126, 0.5641], ["O", 0.7612, 0.3236, 0.9101], ["O", 0.6355, 0.622, 0.4408], ["Ta", 0.3705, 0.0763, 0.7519], ["Al", 0.8075, 0.0889, 0.8111], ["Al", 0.1225, 0.8407, 0.9218], ["O", 0.5521, 0.452, 0.9008], ["Ta", 0.8506, 0.888, 0.4996], ["O", 0.4375, 0.5047, 0.5737], ["O", 0.1665, 0.7021, 0.8966], ["O", 0.9869, 0.5334, 0.9], ["O", 0.3803, 0.031, 0.8613], ["Al", 0.7752, 0.0912, 0.67], ["O", 0.428, 0.4924, 0.8207], ["O", 0.9297, 0.0258, 0.7876], ["O", 0.9068, 0.621, 0.5915], ["O", 0.6887, 0.5846, 0.9706], ["O", 0.7293, 0.4228, 0.606], ["O", 0.5976, 0.088, 0.4443], ["O", 0.7465, 0.8246, 0.4627], ["Al", 0.916, 0.9396, 0.6338], ["Ta", 0.391, 0.6013, 0.7817], ["O", 0.3752, 0.8769, 0.9885], ["O", 0.5502, 0.5676, 0.6473], ["O", 0.7509, 0.6312, 0.7383], ["O", 0.4196, 0.9147, 0.6577], ["O", 0.4123, 0.2749, 0.9008], ["O", 0.8677, 0.497, 0.8142], ["O", 0.2641, 0.4996, 0.5143], ["Al", 0.1171, 0.3771, 0.6536], ["O", 0.2599, 0.2874, 0.4697], ["Al", 0.9137, 0.3461, 0.8125], ["O", 0.9121, 0.3881, 0.4488], ["O", 0.6552, 0.422, 0.6943], ["O", 0.6744, 0.4296, 0.7721], ["Al", 0.1534, 0.5529, 0.9164], ["O", 0.7902, 0.0258, 0.6187], ["O", 0.3694, 0.3792, 0.9814], ["O", 0.1216, 0.1222, 0.9901], ["O", 0.7375, 0.6743, 0.8224], ["O", 0.7113, 0.8029, 0.9167], ["O", 0.9226, 0.0318, 0.6766], ["O", 0.6404, 0.6652, 0.5846], ["O", 0.0225, 0.371, 0.614], ["O", 0.1341, 0.7145, 0.6184], ["O", 0.9943, 0.9005, 0.59], ["O", 0.4999, 0.977, 0.7357], ["Al", 0.7497, 0.5583, 0.7855], ["O", 0.1863, 0.1524, 0.9006], ["Ta", 0.8889, 0.627, 0.8592], ["Ta", 0.0192, 0.7412, 0.5774], ["O", 0.1242, 0.385, 0.9218], ["O", 0.2093, 0.9392, 0.6355], ["Ta", 0.6397, 0.658, 0.9222], ["O", 0.7815, 0.9929, 0.5336], ["O", 0.0694, 0.343, 0.5274], ["O", 0.8775, 0.3708, 0.7286], ["O", 0.2411, 0.5768, 0.7574], ["Ta", 0.6031, 0.5958, 0.6997], ["Al", 0.1792, 0.6182, 0.4978], ["O", 0.6582, 0.0016, 0.6881], ["Al", 0.3257, 0.034, 0.6467], ["Ta", 0.3759, 0.3066, 0.6029], ["O", 0.4507, 0.496, 0.473], ["O", 0.2528, 0.7061, 0.6888], ["Ta", 0.1573, 0.7528, 0.8383], ["O", 0.0473, 0.3279, 0.7806], ["O", 0.4003, 0.8947, 0.4427], ["O", 0.7558, 0.0214, 0.9459], ["Ta", 0.9331, 0.3667, 0.9159], ["O", 0.3024, 0.7031, 0.821], ["O", 0.1138, 0.1268, 0.4402], ["O", 0.8561, 0.8708, 0.7326], ["Al", 0.1684, 0.2444, 0.7995], ["Al", 0.0865, 0.9945, 0.7863], ["O", 0.8081, 0.2422, 0.7997], ["Al", 0.092, 0.0879, 0.9386], ["O", 0.2022, 0.57, 0.9659], ["Al", 0.1635, 0.1493, 0.7128], ["Al", 0.9158, 0.0189, 0.7316], ["O", 0.5345, 0.6582, 0.8729], ["O", 0.4496, 0.1312, 0.7971]]}, "definitions": "The barrier for holes is the channel's valence edge less the insulator's, and that for electrons is the insulator's conduction edge less the channel's. By our own rule, the glass's valence edge passes over one filled level for every 20 anions, which in oxides usually puts it 0.2 to 0.7 eV under the highest, and with nitrogen can put it further. Its conduction edge passes over up to as many empty levels that are spread over fewer than ten atoms.", "run_times": ["r²SCAN and HSE06 on the channel's crystal in our DFT code (8 atoms): 44 s on 16 vCPUs (Intel Xeon).", "melt, quench and vibrations of the glass with PET-MAD, 6 runs (110 atoms): 2,132 to 2,252 s each on 4 vCPUs (AMD EPYC).", "r²SCAN relaxation of the glass in our DFT code, 6 runs (110 atoms): 205 to 323 s each on 16 vCPUs (AMD EPYC, Intel Xeon).", "levels of the glass in our DFT code, once with HSE06 and twice with dielectric-dependent PBE0, 6 runs (110 atoms): 183 to 778 s each on 16 vCPUs (AMD EPYC, Intel Xeon).", "melt and quench of the insulator on the channel with PET-MAD, 10 runs (243 atoms): 1,032 to 1,824 s each on 16 vCPUs (AMD EPYC).", "r²SCAN relaxation of the stack in our DFT code, 10 runs (243 atoms): 218 to 941 s each on 16 vCPUs (AMD EPYC, Intel Xeon)."]}